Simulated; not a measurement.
{"formula": "Tl2AuCl4", "space_group": "P4/mmm", "property": "effective masses", "method": {"name": "r²SCAN+rVV10 without spin–orbit coupling or phonons, as the bare bands' conductivity masses, averaged over each edge's carriers at 300 K", "program": "The DFT code and BoltzTraP2 26.3.1"}, "notes": ["A carrier's mass is the harmonic mean over directions.", "The distance to the next band is the least at one k-point, among the states within 0.1 eV of the edge.", "Spin–orbit coupling on its heavy atoms can change the masses markedly.", "The moments are held in their order, which a real crystal may have lost at 300 K. Another order, even of nearly the same energy, can halve or double a heavy mass.", "Values are capped at 50 mₑ. A heavier mass is only rough, and the interpolation's noise can make it far too light.", "The remaining notes are on the crystal's structure and ground state.", "Without a U, the gap in r²SCAN+rVV10 of a compound with moments on an open d shell can be several times too narrow.", "r²SCAN+rVV10 can choose the wrong magnetic order, or give one to a crystal that really has none."], "caution": "Some of these results are doubtful; see the notes after them.", "structure": {"cell": {"a": 7.233, "c": 4.031}, "sites": [["Tl", "2e", 0, 0.5, 0.5], ["Au", "1a", 0, 0, 0], ["Cl", "4j", 0.2379, 0.2379, 0]], "relaxed_in": "r²SCAN+rVV10", "starting_structure": "a calculated one from the Alexandria database"}, "values": {"electron_mass_mₑ": 8.3, "electron_masses_by_direction_mₑ": {"in the ab plane": 5.5, "along c": "over 50"}, "electron_density_of_states_mass_mₑ": 15, "effective_density_of_conduction_states_at_300_K_per_cm3": 1.4e+21, "distance_to_the_next_conduction_band_of_its_spin_eV": 1.75, "hole_mass_mₑ": 5.0, "hole_masses_by_direction_mₑ": {"in the ab plane": 3.4, "along c": "over 50"}, "hole_density_of_states_mass_mₑ": 11, "effective_density_of_valence_states_at_300_K_per_cm3": 9.4e+20, "distance_to_the_next_valence_band_of_its_spin_eV": 0.3}, "ground_state": {"method": "r²SCAN+rVV10", "program": "dft", "energy_above_hull_meV_per_atom": 58, "magnetic_order": "antiferromagnetic"}, "notes_on_the_results": {"notes": ["Electrons: 5.52 mₑ in the ab plane and 3000 along c, with a harmonic mean of 8.27. Their density-of-states mass, with all bands and valleys, is 14.6 mₑ. At the edge's own wavevector, the next band of its spin lies 2.65 eV higher. Among the states within 0.1 eV of the edge, that vertical distance falls to about 1.75 eV.", "Holes: 3.38 mₑ in the ab plane and 120 along c, with a harmonic mean of 4.99. Their density-of-states mass, with all bands and valleys, is 11.2 mₑ. At the edge's own wavevector, the next band of its spin lies 1.17 eV lower. Among the states within 0.1 eV of the edge, that vertical distance falls to about 0.30 eV.", "The gap of these bands, 0.78 eV, is well under HSE06's, 1.75, so their edges may be other states than the real ones, or have other shapes.", "The magnetic cell is twice as large as the crystal's primitive cell. That folds the bands, so the next band can be the same one, brought from another wavevector."], "on_the_method": {"known_error": "We have no test on magnets or on bands as narrow as its electrons' and holes', whose masses depend strongly on the functional, and whose real carriers often hop as small polarons."}}, "run_times": {"this_property": ["r²SCAN+rVV10 single point with band energies, 5 runs (14 atoms, 96 k-points, spin-polarised): from 14 s (bands at 18 k-points) to 2.5 min (bands at 320 k-points) on 16 vCPUs (Intel Xeon), summing to 5.5 min.", "BoltzTraP2, band interpolation and Boltzmann transport (14 atoms, 6 bands, 248 irreducible k-points): 6 s on 4 vCPUs (AMD EPYC).", "Together these used 88 vCPU-minutes."]}}